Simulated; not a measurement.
{"formula": "LaCuTeS", "space_group": "P2_1/c", "property": "point defect", "of": {"defect": "N on S's site"}, "method": {"name": "DD-RSH-CAM supercell at one k-point, with the atoms held where r²SCAN left them after a search in PBEsol, and corrected for its size", "program": "VASP 6.6.1, with our DFT code for the band gap and the permittivities, and pydefect 0.10.1 for the correction", "known_error": "Four deep acceptors' levels were 0.4 to 1.2 eV deeper than measured."}, "notes": ["Charges from +1 to −1 were calculated, in a supercell of 48 atoms whose images lie 10.2 Å apart. There, at one mean-value k-point, away from Γ, VASP relaxed ten defect structures with PBEsol, and then, with r²SCAN, the best at each charge that the defect held. A relaxation stops, often at its first step in the second functional, once it is predicted to gain under 4 meV more in the first or 8 meV in the second, and that gain is counted. One that runs out of steps may have up to 50 meV left. The size correction (after Kumagai and Oba) uses a static permittivity of 20 to 26 by axis.", "Only the nearest neighbours are listed, so longer bonds may be left out.", "A shallow level's depth isn't the hybrid's own, since the model takes its mass and permittivity from the study in r²SCAN.", "The remaining notes are on the crystal's structure and ground state.", "r²SCAN puts Cu's and Ag's filled d levels too high, so such a compound's gap is typically 0.6 to 1.1 eV too narrow, and can close.", "With spin–orbit coupling a gap in r²SCAN is usually too narrow, so it needn't be nearer the real one than the gap without."], "caution": "Some of these results are doubtful; see the notes after them.", "structure": {"cell": {"a": 6.514, "b": 7.792, "c": 7.512, "beta": 94.69}, "sites": [["La", "4e", 0.1428, 0.0292, 0.2765], ["Cu", "4e", 0.4289, 0.6541, 0.4564], ["Te", "4e", 0.3805, 0.1088, 0.7228], ["S", "4e", 0.0948, 0.7277, 0.4999]], "relaxed_in": "r²SCAN", "starting_structure": "a measured one from the Crystallography Open Database"}, "values": {"host_band_gap_eV": 1.09, "stable_charges": [0, -1], "transition_levels": [{"charges": "0/-1", "above_valence_band_eV": 0.01, "below_conduction_band_eV": 1.08, "kind": "shallow acceptor"}]}, "ground_state": {"method": "r²SCAN", "program": "our DFT code", "energy_above_hull_meV_per_atom": 0, "magnetic_order": "none"}, "notes_on_the_results": {"notes": ["VASP then ran DD-RSH-CAM on two of the defect's structures and on the perfect cell, with the atoms held. Those are the states that were stable in r²SCAN or might become so, and the hybrid hasn't tested any other charge. The valence-band top is the perfect cell's highest level, moved by r²SCAN's step from its k-point to the true top, and the gap of 1.1 eV is DD-RSH-CAM's by our DFT code. These values leave out spin–orbit coupling, which narrows the ground state's gap by 0.14 eV. DD-RSH-CAM's share of exact exchange falls from 100% at short range to 9% at long range, which is the inverse of the crystal's electronic permittivity, and is half way between at 0.4 Å. In our tests DD-RSH-CAM gives Cu₂O its measured gap, but makes those of CuCl, CuBr and CuI 0.5 to 0.8 eV too wide.", "As the Fermi level rises through the gap, the defect's charge goes from 0 to −1. (0/−1) is shallow: no deeper state of its hole was found, and a hydrogen-like model with a calculated band mass of 0.53 free-electron masses binds it by roughly 0.015 eV. No positive state was found to be stable in the gap.", "Counting from the valence-band top, the study from r²SCAN's energies, in HSE06's gap of 1.1 eV, has (0/−1) shallow, about 0.015 eV from the valence-band top by a hydrogen-like model.", "At a charge of −1, it has 1 Cu at 2.02 Å and 3 La at 2.39 to 2.52 Å, where S had 1 Cu at 2.30 Å and 4 La at 2.88 to 3.04 Å (of which 1 La is now 3.41 Å away), and lies 0.3 Å off the site.", "In DD-RSH-CAM some of the charge is in a band at a charge of 0, so that state is left out.", "Much of the conduction-band bottom lies on La, whose 4f levels r²SCAN misplaces, so the defect's levels are less sure than usual.", "These further numbers aren't settled. A state at a charge of 0 isn't counted, since some of the charge is in a band. If it is counted, then by DD-RSH-CAM's own states, at 0 and −1, (0/−1) lies 0.11 eV inside the valence band. The energy of so spread a hole depends on the cell. At its one k-point, the perfect crystal's highest filled level lies 0.26 eV below the valence-band top, and the hole gains up to 0.17 eV by exchange with itself."]}, "run_times": {"this_property": ["Our DFT code, r²SCAN DFPT permittivity and Born charges with their ground state (16 atoms, 112 k-points, further k-points of its own for the field's response): 11 s on one H100 GPU.", "Our DFT code, RPA@r²SCAN dielectric matrix at one q-point with its ground state (16 atoms, 2 k-points, 1,585 empty bands, 150 eV screening cutoff): 48 s on 16 vCPUs (AMD EPYC).", "Our DFT code, DD-RSH-CAM single point, 2 runs (16 atoms, 48 k-points): 3.3 to 3.6 min each on 32 vCPUs (AMD EPYC).", "Our DFT code, r²SCAN single point (16 atoms, 24 k-points): 17 s on 4 vCPUs (AMD EPYC).", "Our DFT code, HSE06 single point, 2 runs (16 atoms, 48 k-points): 2.9 min each on 32 vCPUs (AMD EPYC).", "Our DFT code, r²SCAN single point with band energies (16 atoms, 54 k-points, bands at 4 k-points): 23 s on 4 vCPUs (AMD EPYC).", "Our DFT code, r²SCAN DFPT Γ-point phonons, permittivity and Born charges with their ground state (16 atoms, 112 k-points, further k-points of its own for the field's response): 10 min on 16 vCPUs (AMD EPYC).", "pydefect, finite-size charge corrections, 10 runs: 2 to 3 s each on 4 vCPUs, summing to 27 s.", "Its runs, timed or not, include those on the perfect crystal, and the semilocal search for the defect's structures."]}}